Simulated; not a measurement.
{"formula": "RbAgPu2Se4", "space_group": "Cmcm", "property": "magnetic ground state among collinear orders", "method": {"name": "r²SCAN+rVV10", "program": "dft", "known_error": "On compounds of Ce, Yb and the actinides in our tests, it told rightly whether a magnet has a net moment or is an antiferromagnet in 29 of 41, and gave moments to 30 of 43 that have no magnetic order."}, "notes": ["The moments are spins alone, and a site's is that within a sphere whose radius is about 0.4 of its atom's shortest bond.", "A label such as Se1 counts that element's sites, in the structure's order.", "The values with spin–orbit coupling rest on a further run, with no atom moved and the spins started along c. All the others leave it out. A small change in an actinide's spin doesn't show that the coupling matters little.", "A partly filled 5f shell has several states in r²SCAN, and a calculation can end in one that is up to 0.1 eV per atom above the lowest, with another gap and another ranking of the magnetic orders.", "The moments on plutonium are the spins alone, without the orbital moment, which opposes the spin and is usually as large or larger. The real moments on plutonium, and their order, may be quite different, or they may vanish. With five 5f electrons plutonium's real moment is about 1 μB at most, and with six it is zero, so a larger spin here doesn't mean a larger real moment.", "r²SCAN puts the filled 5f levels of plutonium too high and the empty ones too low, so the real gap may be much wider than r²SCAN's.", "The ground state's two gaps alone don't show whether spin–orbit coupling has inverted the bands."], "caution": "Some of these results are doubtful; see the notes after them.", "structure": {"cell": {"a": 4.27, "b": 14.469, "c": 14.681}, "sites": [["Rb", "4c", 0, 0.1193, 0.25], ["Ag", "4c", 0, 0.8418, 0.25], ["Pu", "8f", 0, 0.3699, 0.0637], ["Se", "4a", 0, 0, 0], ["Se", "4c", 0, 0.4451, 0.25], ["Se", "8f", 0, 0.2616, 0.6041]], "relaxed_in": "r²SCAN+rVV10", "starting_structure": "a calculated one from the Alexandria database"}, "values": {"magnetic_order": "ferromagnetic", "kind_of_order_is_decided_in_this_method": false, "net_moment_μB_per_formula_unit": 10.0, "magnetisation_T": 0.51, "site_moments_μB": {"Pu": 4.84, "Se1": -0.08, "Se2": -0.05, "Se3": -0.07}, "with_spin_orbit": {"sizes_of_spin_moments_μB": {"Pu": 4.67}, "net_spin_moment_μB_per_formula_unit": 9.73}, "without_it_on_the_same_k_points": {"sizes_of_spin_moments_μB": {"Pu": 4.84}, "net_spin_moment_μB_per_formula_unit": 10.0}, "list_of_orders": [{"order": "parallel spins", "energy_meV_per_magnetic_atom": 0}, {"order": "spins opposed in none of the Pu–Pu pairs at 4.20 Å, all at 4.48 Å, none at 5.47 Å and none at 5.99 Å", "energy_meV_per_magnetic_atom": 0.5}, {"order": "spins opposed in all of the Pu–Pu pairs at 4.20 Å, all at 4.48 Å, none at 5.47 Å and all at 5.99 Å", "energy_meV_per_magnetic_atom": 1.8}, {"order": "spins opposed in all of the Pu–Pu pairs at 4.20 Å, none at 4.48 Å, none at 5.47 Å and all at 5.99 Å", "energy_meV_per_magnetic_atom": 2.4}]}, "ground_state": {"method": "r²SCAN+rVV10", "program": "dft", "energy_above_hull_meV_per_atom": 4}, "notes_on_the_results": {"notes": ["By their coarse meshes of k-points, the list's energies can be several meV off.", "The magnetic order is undecided, since the lowest states are too close to rank with confidence. One of them has opposed spins and no net moment, and the values are for another. The pairs that Se bridges at over 140° are Pu–Se–Pu at 5.99 Å (180°).", "This is the lowest state found from 14 collinear starts. The list's distances and energies, per Pu, are from rougher runs with fewer k-points, on the structure relaxed from parallel spins. With the full k-points, and relaxed only where that promised a gain, the best other state lies 0.5 meV per Pu higher. The gap depends on the order: in r²SCAN+rVV10 and on the same k-points, another state, with opposed spins and no net moment, has a gap that is 0.42 eV wider. The list leaves out further states, from +2.8 up."]}}